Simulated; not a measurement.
{"formula": "Cd3SeS2", "space_group": "Fdd2", "property": "point defect", "of": {"defect": "S on Cd's site", "site": ["Cd", "16b", 0.007, 0.0815, 0.5045]}, "method": {"name": "HSE06 supercell at one k-point, with the atoms held where r²SCAN+rVV10 left them after a search in PBEsol, and corrected for its size", "program": "VASP 6.6.1, with our DFT code for the band gap and the permittivities, and pydefect 0.10.1 for the correction"}, "notes": ["Only the nearest neighbours are listed, so longer bonds may be left out.", "The remaining notes are on the crystal's structure and ground state.", "The gap in r²SCAN+rVV10 is typically 20 to 30% too narrow, by our tests."], "caution": "Some of these results are doubtful; see the notes after them.", "values": {"host_band_gap_eV": 1.89, "stable_charges": [2, 1, 0, -1, -2], "transition_levels": [{"charges": "+2/+1", "above_valence_band_eV": 0.28, "below_conduction_band_eV": 1.61}, {"charges": "+1/0", "above_valence_band_eV": 0.55, "below_conduction_band_eV": 1.35}, {"charges": "0/-1", "above_valence_band_eV": 1.61, "below_conduction_band_eV": 0.28}, {"charges": "-1/-2", "above_valence_band_eV": 1.78, "below_conduction_band_eV": 0.11}]}, "structure": {"cell": {"a": 8.391, "b": 25.18, "c": 11.857}, "sites": [["Cd", "16b", 0.0003, 0.2462, 0], ["Cd", "16b", 0.007, 0.0815, 0.5045], ["Cd", "16b", 0.0073, 0.4174, 0.5066], ["Se", "16b", 0.0007, 0.3317, 0.1283], ["S", "8a", 0, 0, 0.1292], ["S", "8a", 0, 0, 0.6293], ["S", "16b", 0.0004, 0.1656, 0.1284]], "relaxed_in": "r²SCAN+rVV10", "starting_structure": "a calculated one from the Alexandria database"}, "ground_state": {"method": "r²SCAN+rVV10", "program": "our DFT code", "energy_above_hull_meV_per_atom": 5, "magnetic_order": "none"}, "notes_on_the_results": {"notes": ["Charges from +4 to −2 were calculated, in a supercell of 72 atoms whose images lie 11.9 Å apart. There, at one mean-value k-point, away from Γ, VASP relaxed 29 defect structures with PBEsol, and then, with r²SCAN+rVV10, the best at each charge that the defect held. A relaxation stops, often at its first step in the second functional, once it is predicted to gain under 4 meV more in the first or 8 meV in the second, and that gain is counted. One that runs out of steps may have up to 50 meV left. The size correction (after Kumagai and Oba) uses a static permittivity of 9.3. Of three sites it is on the one that is lowest at a charge of +4, by 0.17 and 0.22 eV in PBEsol. Its other charges were started only there, and on another site its levels may differ.", "VASP then ran HSE06 on five of the defect's structures and on the perfect cell, with the atoms held. Those are the states that were stable in r²SCAN or might become so, and the hybrid hasn't tested any other charge. The valence-band top is the perfect cell's highest level, moved by r²SCAN's step from its k-point to the true top, and the gap of 1.9 eV is HSE06's by our DFT code.", "As the Fermi level rises through the gap, the defect's charge goes from +2 to +1, then 0, then −1, then −2. (+2/+1) lies 0.28 eV above the valence-band top and 1.61 eV below the conduction-band bottom. (+1/0) lies 0.55 eV above the valence-band top and 1.35 eV below the conduction-band bottom. (0/−1) lies 1.61 eV above the valence-band top and 0.28 eV below the conduction-band bottom. (−1/−2) lies 1.78 eV above the valence-band top and 0.11 eV below the conduction-band bottom.", "Counting from the valence-band top, the study from r²SCAN+rVV10's energies, in the same gap, has (+2/+1) at 0.23 eV; (+1/0) at 0.53 eV; (0/−1) at 1.47 eV; (−1/−2) at 1.74 eV.", "At a charge of +2, it has 1 S at 2.09 Å and 2 Se at 2.38 to 2.50 Å, where Cd had 2 S at 2.53 Å and 2 Se at 2.63 Å (of which 1 S is now 2.79 Å away). At a charge of +1, with one unpaired electron and 77% of the atoms' spin on two S and one Se, it has 1 S at 2.12 Å and 2 Se at 2.42 to 2.66 Å, where Cd had 2 S at 2.53 Å and 2 Se at 2.63 Å (of which 1 S is now 3.03 Å away), and lies 0.5 Å off the site. At a charge of 0, it has 2 Se at 2.41 to 2.47 Å and 1 S at 2.41 Å, where Cd had 2 S at 2.53 Å and 2 Se at 2.63 Å (of which 1 S is now 3.33 Å away), and lies 0.9 Å off the site. At a charge of −1, with one unpaired electron and 54% of the atoms' spin on one S, it has 1 S at 2.11 Å, where Cd had 2 S at 2.53 Å and 2 Se at 2.63 Å (of which 2 Se are now 2.94 to 2.98 Å away and 1 S is now 3.49 Å away), and lies 1.4 Å off the site, and one S atom has moved 0.7 Å away from the defect's site. At a charge of −2, it has 1 S at 2.10 Å and 1 Cd at 2.49 Å, where Cd had 2 S at 2.53 Å and 2 Se at 2.63 Å (of which 2 Se are now 3.12 to 3.42 Å away and 1 S is now 3.69 Å away), and lies 1.8 Å off the site, and one S atom has moved 1.1 Å away from the defect's site.", "That near the valence-band top, and at so high a charge, (+2/+1) may not lie in the gap at all, given the error of the correction for the cell's size. That near the conduction-band bottom, and at so high a charge, (−1/−2) may not lie in the gap at all, given the error of the correction for the cell's size.", "The charge −1 is stable by only 0.08 eV, which is within this method's error, so it may not be stable at all."], "on_the_method": {"known_error": "This sort of defect wasn't checked systematically, but donors' levels deeper than 0.1 eV were 0.3 eV from measured ones on average, and anion vacancies' 0.5 eV."}}, "run_times": {"this_property": ["Our DFT code, r²SCAN single point (24 atoms, 25 k-points): 76 s on 4 vCPUs (AMD EPYC).", "Our DFT code, r²SCAN single point (24 atoms, 75 k-points): 25 s on 16 vCPUs (AMD EPYC).", "Our DFT code, r²SCAN single point with band energies (24 atoms, 25 k-points, bands at 33 k-points): 31 s on 16 vCPUs (AMD EPYC).", "Our DFT code, r²SCAN single point with band energies (24 atoms, 25 k-points, bands at 4 k-points): 43 s on 4 vCPUs (AMD EPYC).", "Our DFT code, HSE06 single point (24 atoms, 32 k-points): 5.1 min on 32 vCPUs (AMD EPYC).", "Our DFT code, r²SCAN single point with band energies (24 atoms, 32 k-points, bands at 4 k-points): 32 s on 4 vCPUs (AMD EPYC).", "Our DFT code, r²SCAN DFPT Γ-point phonons, permittivity and Born charges with their ground state (24 atoms, 48 k-points, 160-point k-mesh for the density and further k-points of its own for the field's response): 8.0 min on 16 vCPUs (AMD EPYC).", "pydefect, finite-size charge corrections, 31 runs: 2 to 3 s each on 4 vCPUs (AMD EPYC), summing to 67 s.", "Its runs, timed or not, include those on the perfect crystal, and the semilocal search for the defect's structures."]}}